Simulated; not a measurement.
{"formula": "Ba3CaSb2O6", "space_group": "P-3m1", "property": "orbital make-up of the electronic states", "method": {"name": "r²SCAN, with Löwdin's projections of the states", "program": "our DFT code", "known_error": "In our tests on 61 crystals, our DFT code and VASP agreed within 0.05 eV on a centre and 1 point on a share nine times in ten, but another choice of orbitals often changes a share by 10 to 60% of itself, and typically moves a centre by 0.1 eV, or by 0.3 for an early metal's d and 0.7 for a metal's p."}, "notes": ["Our DFT code projects the states on free atoms' orbitals, made orthogonal by Löwdin's method, and our own script averages over energy, so counts and shares are approximate.", "A shell's centre is the mean energy of the middle 80% of its filled states, over all its element's atoms, and its marks are the means around their 10% and 90% points. Its count includes its share of the bonds, so a formally empty shell has one too.", "What a shell has below the lowest energy that is counted, as in the 2s bands of N, O and F, is left out, so its count can be short.", "Energies are from the Fermi level, and states are counted down to −12 eV, or −17 for Ba 5p and Sb 5s. A shell may have gaps between its marks, so its centre is a mean and needn't be a level. Weight in a distant band can pull a mark far out, and the centre too.", "Densities of states are of both spins, and are converged to about 5%, except beside narrow peaks and in dips. Those at the Fermi level are averaged over about 0.1 eV, so beside a steep edge they take in its tail.", "The rest of the states lies in shells that aren't named, such as most elements' outer s, or in no orbital, as between the atoms. Most metals' empty p shells aren't projected on, so their neighbours' counts and shares take in part of that weight.", "The empty d shells of Ba and Ca are projected on for the shares, and not for the counts.", "The d shells of Ba and Ca are wide enough to take in part of the neighbours' states, so their weight at the Fermi level can be too high.", "These states are calculated without spin–orbit coupling, which would split Ba 5p and Sb 5p."], "values": {"filled_shells": {"Ba 5p": {"electrons_per_atom": 5.9, "centre_eV": -13.72, "lower_mark_eV": -14.0, "upper_mark_eV": -13.3}, "Sb 5s": {"electrons_per_atom": 1.3, "centre_eV": -9.07, "lower_mark_eV": -10.1, "upper_mark_eV": -3.8}, "Sb 5p": {"electrons_per_atom": 2.2, "centre_eV": -4.47, "lower_mark_eV": -6.2, "upper_mark_eV": -0.2}, "O 2p": {"electrons_per_atom": 5.2, "centre_eV": -4.38, "lower_mark_eV": -6.4, "upper_mark_eV": -3.3}}, "states_at_the_fermi_level_per_eV_per_atom": 0.26, "mean_states_per_eV_per_atom_in_ranges_from_the_fermi_level": {"−1.5 to 0 eV": 0.11, "−0.3 to 0 eV": 0.46, "0 to 0.3 eV": 0.14, "0 to 1.5 eV": 0.12}, "shares_at_the_fermi_level_percent": {"Sb 5p": 36, "O 2p": 24, "Ba 5d": 24, "Ca 3d": 1, "Sb 5s": 1, "the rest": 13}, "states_at_the_fermi_level_per_eV_per_atom_of_its_element": {"Ba 5d": 0.25, "Ca 3d": 0.04, "Sb 5s": 0.017, "Sb 5p": 0.57, "O 2p": 0.13}}, "structure": {"cell": {"a": 6.008, "c": 7.087}, "sites": [["Ba", "1a", 0, 0, 0], ["Ba", "2d", "1/3", "2/3", 0.3593], ["Ca", "1b", 0, 0, 0.5], ["Sb", "2d", "1/3", "2/3", 0.8558], ["O", "6i", 0.1772, 0.8228, 0.6903]], "relaxed_in": "r²SCAN", "starting_structure": "a calculated one from the Alexandria database"}, "ground_state": {"method": "r²SCAN", "program": "our DFT code", "energy_above_hull_meV_per_atom": 81, "magnetic_order": "none"}, "notes_on_the_results": {"notes": ["Within 1.5 eV of the Fermi level the density of states, per eV and atom and averaged over about 0.1 eV, is highest (0.52) at −0.15 eV. It stays above half of that from −0.33 to +0.03 eV. Unaveraged, it is under 0.002, as in a gap or a very light band, from about −3.02 to −0.52 eV."]}, "run_times": {"this_property": ["Our DFT code, r²SCAN single point with density of states, 2 runs (12 atoms, 245 k-points, 1,690-point k-mesh for the density of states): 26 to 30 s each on 16 vCPUs (Intel Xeon).", "Of these, the runs added for the analysis of the shells (methods run: r²SCAN) used 8.0 vCPU-minutes.", "Of these, the runs added for the analysis of the Fermi level (methods run: r²SCAN) used 6.9 vCPU-minutes.", "A calculation may also rest on runs that weren't added for it."]}}